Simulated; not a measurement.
{"material": "amorphous Hf₀.₅Si₀.₅O₁.₂₂N₀.₅₂ on GaN", "family": "amorphous insulators on GaN and silicon carbide", "design": {"channel": "GaN", "host": "Hf", "guest": "Si", "share": 0.5, "nitrogen": 0.3}, "what": "one cell of amorphous Hf₀.₅Si₀.₅O₁.₂₂N₀.₅₂", "formula": "Hf21N22O51Si21", "method": "Quenched from the melt with the learned potential PET-MAD, which also gave the vibrations, and relaxed with its cell in r²SCAN (our DFT code). The gap with vibrations is from one snapshot, so its difference from the gap at rest is noisy. A gap is at Γ. It passes over one filled level for every 20 anions, and up to as many empty ones that are spread over fewer than ten atoms. The optical permittivity is from r²SCAN in VASP.", "check_against_measurements": {"summary": "Barriers for holes were compared with 18 photoemission values from three groups, mostly of simple oxides on GaN. A change of insulator within one group's values was 0.63 eV off, against 1.03 eV for predicting no change, but among the metal oxides alone it was hardly better than predicting no change. Barriers for electrons failed the same check (1.6 eV off, no better than no change), and oxynitrides, the interface's own dipole and the other properties are unchecked.", "properties": {"barrier for holes": {"bar": "missed, with an error in a change of 0.63 eV, where 0.5 was allowed and predicting no change gives 1.03", "least_change_taken_as_resolved": "0.65 eV"}}, "failed": {"barrier for electrons": "an error in a change of 1.63 eV, against a bar of 0.50 and 1.60 for predicting no change"}}, "known_limit": "Against 12 measured cases on GaN and SiC, ten of this method's conduction edges were within about 0.8 eV, as often high as low. MgO's was about 3 eV too low, and that of an oxide of Al and Ti 1.5 eV too high. So a change in the barrier for electrons between insulators was no better than predicting none.", "caveats": ["By our own rule, a cell is partly crystallised if its cations' strongest Bragg peak is over half a perfect crystal's. Glassy ones have 0.15 to 0.4 of it, and some lie between.", "The hybrid's gaps of these glasses can miss those of real films by about 2 eV either way. Silica's is 9.9 eV against a measured 8.9 (Afanas'ev and Stesmans, 2000), and MgO's barriers on GaN are 2.3 eV for holes and 0.1 for electrons, against a measured 1.2 and 2.8 (Supardan and colleagues, 2019)."], "quench_ps": 13.8, "partly_crystallised": false, "density_g_cm3": 6.113, "optical_permittivity_zz": 3.837, "gap_ev": {"r2scan": 3.855, "hse06": 4.774, "dielectric_dependent_pbe0": 5.615, "dielectric_dependent_pbe0_with_vibrations": 5.484}, "cations": {"Hf": {"anions_around": 6.095, "median_bond_angstrom": 2.149}, "Si": {"anions_around": 4.0, "median_bond_angstrom": 1.673}}, "largest_force_left_ev_angstrom": 0.027, "structure_from_learned_potential": {"lattice_angstrom": [[11.426, 0.0, 0.0], [0.0, 11.426, 0.0], [0.0, 0.0, 11.426]], "sites_fractional": [["N", 0.8913, 0.4539, 0.0356], ["Si", 0.0235, 0.915, 0.3567], ["Si", 0.4794, 0.0731, 0.0566], ["O", 0.3197, 0.8445, 0.2123], ["O", 0.4753, 0.4784, 0.261], ["N", 0.5032, 0.0432, 0.6903], ["O", 0.516, 0.2421, 0.3303], ["Hf", 0.9897, 0.4464, 0.8469], ["O", 0.2604, 0.0908, 0.2502], ["N", 0.5899, 0.1632, 0.1], ["N", 0.7433, 0.0471, 0.6234], ["O", 0.8693, 0.216, 0.1629], ["O", 0.6553, 0.3667, 0.181], ["O", 0.9652, 0.6279, 0.4197], ["N", 0.3921, 0.8419, 0.9278], ["Si", 0.192, 0.616, 0.9459], ["O", 0.2697, 0.5128, 0.9934], ["O", 0.0573, 0.58, 0.9256], ["O", 0.8023, 0.5994, 0.5786], ["Si", 0.5871, 0.3082, 0.069], ["Si", 0.9319, 0.2632, 0.5378], ["Hf", 0.2697, 0.9457, 0.3387], ["Si", 0.7658, 0.4305, 0.9624], ["O", 0.5768, 0.1862, 0.528], ["Hf", 0.0176, 0.3141, 0.1098], ["O", 0.2779, 0.1705, 0.5163], ["Hf", 0.343, 0.0311, 0.6065], ["Hf", 0.5814, 0.7324, 0.4552], ["Hf", 0.777, 0.8057, 0.9582], ["O", 0.9362, 0.8796, 0.4648], ["N", 0.7685, 0.9655, 0.0789], ["O", 0.6654, 0.5236, 0.012], ["O", 0.6493, 0.4304, 0.6366], ["O", 0.0524, 0.9125, 0.0931], ["N", 0.9856, 0.6789, 0.146], ["Hf", 0.3363, 0.4564, 0.1437], ["O", 0.1835, 0.7319, 0.0325], ["O", 0.1623, 0.4498, 0.4123], ["O", 0.794, 0.8323, 0.6237], ["Si", 0.7939, 0.9408, 0.7153], ["N", 0.6617, 0.0628, 0.3362], ["Hf", 0.8069, 0.5168, 0.411], ["N", 0.0311, 0.744, 0.7016], ["O", 0.9316, 0.9492, 0.7628], ["Hf", 0.4228, 0.7887, 0.0979], ["N", 0.63, 0.5721, 0.4009], ["N", 0.7976, 0.4355, 0.8167], ["O", 0.6779, 0.7528, 0.0909], ["Si", 0.5362, 0.1208, 0.4029], ["Hf", 0.714, 0.0913, 0.9572], ["Hf", 0.725, 0.2289, 0.2688], ["Hf", 0.9209, 0.727, 0.5621], ["N", 0.2377, 0.6732, 0.818], ["O", 0.1005, 0.1452, 0.0868], ["O", 0.9654, 0.7977, 0.9317], ["Si", 0.2365, 0.1645, 0.1344], ["O", 0.412, 0.7554, 0.4675], ["Hf", 0.2544, 0.472, 0.5571], ["Si", 0.2847, 0.8162, 0.8274], ["O", 0.5269, 0.0428, 0.9252], ["O", 0.1579, 0.8913, 0.8386], ["O", 0.7075, 0.8441, 0.3853], ["O", 0.2531, 0.8989, 0.5158], ["N", 0.9313, 0.0086, 0.2793], ["O", 0.4149, 0.4499, 0.513], ["Si", 0.6186, 0.1254, 0.6515], ["Hf", 0.6663, 0.5953, 0.717], ["O", 0.7502, 0.6869, 0.8396], ["O", 0.4728, 0.614, 0.066], ["O", 0.0996, 0.0319, 0.4064], ["O", 0.9498, 0.3867, 0.4584], ["O", 0.0567, 0.227, 0.5924], ["Si", 0.5238, 0.5188, 0.9653], ["O", 0.6595, 0.226, 0.7492], ["Hf", 0.5149, 0.9089, 0.8036], ["O", 0.0882, 0.5131, 0.7007], ["Si", 0.1958, 0.2126, 0.6255], ["N", 0.2316, 0.6548, 0.583], ["O", 0.2499, 0.5822, 0.2278], ["Si", 0.0493, 0.7781, 0.0583], ["O", 0.8481, 0.3002, 0.6425], ["O", 0.5078, 0.9497, 0.132], ["O", 0.2382, 0.3088, 0.1437], ["Si", 0.0264, 0.8513, 0.8034], ["N", 0.793, 0.5672, 0.2384], ["Si", 0.3155, 0.7777, 0.569], ["O", 0.3467, 0.1203, 0.0513], ["N", 0.0633, 0.2487, 0.2973], ["Hf", 0.6615, 0.8984, 0.2156], ["N", 0.0149, 0.4631, 0.2314], ["Si", 0.0017, 0.1281, 0.3507], ["O", 0.88, 0.1195, 0.9458], ["O", 0.6995, 0.3015, 0.973], ["O", 0.5312, 0.5559, 0.8313], ["O", 0.5853, 0.7206, 0.6311], ["O", 0.5457, 0.7518, 0.2565], ["Hf", 0.541, 0.4071, 0.4088], ["Hf", 0.9408, 0.0448, 0.0954], ["Si", 0.1437, 0.6458, 0.7044], ["Hf", 0.7917, 0.9965, 0.4563], ["O", 0.7251, 0.3534, 0.3955], ["Hf", 0.1024, 0.6441, 0.2917], ["N", 0.3583, 0.8478, 0.6987], ["N", 0.8864, 0.1589, 0.443], ["Si", 0.9127, 0.5471, 0.1544], ["O", 0.0599, 0.3262, 0.9365], ["O", 0.2386, 0.3406, 0.6662], ["O", 0.2254, 0.1045, 0.7136], ["Si", 0.0528, 0.3825, 0.3513], ["Hf", 0.6194, 0.5908, 0.2052], ["O", 0.4342, 0.0227, 0.4243], ["N", 0.706, 0.9293, 0.8382], ["Si", 0.7335, 0.3461, 0.7124], ["N", 0.4748, 0.3885, 0.0193], ["N", 0.1237, 0.8182, 0.3219]]}, "structure_after_r2scan": {"lattice_angstrom": [[11.339, -0.009, -0.157], [-0.009, 11.422, 0.007], [-0.157, 0.007, 11.459]], "sites_fractional": [["N", 0.8905, 0.4535, 0.0346], ["Si", 0.0231, 0.9123, 0.3577], ["Si", 0.4794, 0.0723, 0.0587], ["O", 0.3161, 0.8505, 0.2128], ["O", 0.4745, 0.4734, 0.2601], ["N", 0.5047, 0.0444, 0.69], ["O", 0.5154, 0.2416, 0.3269], ["Hf", 0.9905, 0.4454, 0.844], ["O", 0.2627, 0.0901, 0.2538], ["N", 0.5909, 0.1646, 0.1019], ["N", 0.7425, 0.0483, 0.6226], ["O", 0.8662, 0.2155, 0.1631], ["O", 0.655, 0.3696, 0.1768], ["O", 0.9656, 0.6264, 0.4216], ["N", 0.3941, 0.844, 0.9311], ["Si", 0.19, 0.6168, 0.9442], ["O", 0.2634, 0.5103, 0.9929], ["O", 0.0534, 0.5827, 0.9211], ["O", 0.8017, 0.5974, 0.5792], ["Si", 0.5849, 0.3091, 0.0651], ["Si", 0.9362, 0.2633, 0.5417], ["Hf", 0.2705, 0.9447, 0.3429], ["Si", 0.7638, 0.4311, 0.959], ["O", 0.5752, 0.1898, 0.527], ["Hf", 0.0152, 0.3127, 0.1102], ["O", 0.2792, 0.1803, 0.5244], ["Hf", 0.3417, 0.0351, 0.608], ["Hf", 0.5766, 0.7303, 0.4448], ["Hf", 0.7788, 0.8052, 0.9581], ["O", 0.937, 0.8772, 0.4644], ["N", 0.7671, 0.9659, 0.0764], ["O", 0.6637, 0.5241, 0.0068], ["O", 0.6464, 0.4279, 0.6292], ["O", 0.0523, 0.9109, 0.096], ["N", 0.9881, 0.6768, 0.1458], ["Hf", 0.3358, 0.4553, 0.142], ["O", 0.1865, 0.7323, 0.0323], ["O", 0.1635, 0.4528, 0.415], ["O", 0.7923, 0.8346, 0.6204], ["Si", 0.7922, 0.941, 0.7148], ["N", 0.6604, 0.0624, 0.3388], ["Hf", 0.8086, 0.515, 0.4106], ["N", 0.0302, 0.7428, 0.7014], ["O", 0.9313, 0.9484, 0.764], ["Hf", 0.4128, 0.7855, 0.1005], ["N", 0.6308, 0.5698, 0.3954], ["N", 0.7946, 0.4368, 0.8142], ["O", 0.6852, 0.7508, 0.0914], ["Si", 0.5356, 0.1215, 0.4022], ["Hf", 0.7138, 0.095, 0.9556], ["Hf", 0.7202, 0.2274, 0.2649], ["Hf", 0.9182, 0.7262, 0.561], ["N", 0.2393, 0.6727, 0.8187], ["O", 0.0997, 0.145, 0.0889], ["O", 0.9674, 0.7973, 0.9312], ["Si", 0.2373, 0.1633, 0.1376], ["O", 0.4057, 0.7655, 0.4617], ["Hf", 0.2585, 0.4737, 0.5618], ["Si", 0.2873, 0.8158, 0.8281], ["O", 0.524, 0.0465, 0.9268], ["O", 0.1601, 0.8911, 0.8371], ["O", 0.7063, 0.8409, 0.3834], ["O", 0.2489, 0.9017, 0.5218], ["N", 0.9293, 0.0078, 0.281], ["O", 0.4159, 0.4557, 0.5109], ["Si", 0.6188, 0.1268, 0.6498], ["Hf", 0.6626, 0.5936, 0.7128], ["O", 0.7446, 0.69, 0.8373], ["O", 0.4703, 0.6127, 0.0601], ["O", 0.1035, 0.0288, 0.407], ["O", 0.9525, 0.3839, 0.4583], ["O", 0.0618, 0.2361, 0.605], ["Si", 0.5192, 0.5183, 0.9596], ["O", 0.6621, 0.2266, 0.7477], ["Hf", 0.5152, 0.914, 0.8075], ["O", 0.0894, 0.5125, 0.7], ["Si", 0.2028, 0.2203, 0.6367], ["N", 0.2326, 0.6562, 0.5833], ["O", 0.2523, 0.5839, 0.2258], ["Si", 0.0512, 0.7765, 0.0606], ["O", 0.8496, 0.3036, 0.6413], ["O", 0.5078, 0.9478, 0.1314], ["O", 0.2397, 0.3072, 0.1478], ["Si", 0.027, 0.8497, 0.8036], ["N", 0.7944, 0.5641, 0.2375], ["Si", 0.3162, 0.7805, 0.5701], ["O", 0.3455, 0.1194, 0.0545], ["N", 0.0637, 0.2462, 0.3004], ["Hf", 0.6635, 0.893, 0.2111], ["N", 0.0165, 0.4612, 0.2322], ["Si", 0.0029, 0.126, 0.3544], ["O", 0.8805, 0.1221, 0.948], ["O", 0.6956, 0.3024, 0.9692], ["O", 0.527, 0.5537, 0.8252], ["O", 0.582, 0.7117, 0.6183], ["O", 0.5425, 0.7478, 0.2486], ["Hf", 0.5426, 0.4055, 0.4117], ["Hf", 0.9408, 0.0434, 0.0975], ["Si", 0.1446, 0.6455, 0.7032], ["Hf", 0.7922, 0.9947, 0.4591], ["O", 0.7261, 0.3512, 0.3927], ["Hf", 0.1066, 0.6398, 0.2974], ["N", 0.3623, 0.8465, 0.7014], ["N", 0.8937, 0.1538, 0.4513], ["Si", 0.9132, 0.5461, 0.1541], ["O", 0.0597, 0.3281, 0.9387], ["O", 0.2499, 0.3472, 0.6772], ["O", 0.2327, 0.109, 0.7204], ["Si", 0.0547, 0.3804, 0.3527], ["Hf", 0.62, 0.5829, 0.2006], ["O", 0.4316, 0.0262, 0.4283], ["N", 0.7054, 0.9317, 0.8366], ["Si", 0.7334, 0.3465, 0.7082], ["N", 0.4713, 0.3891, 0.0155], ["N", 0.1231, 0.8145, 0.3242]]}, "run_times": ["r²SCAN and HSE06 on the channel's crystal in our DFT code (4 atoms): 11 s on 16 vCPUs (Intel Xeon).", "melt, quench and vibrations of the glass with PET-MAD, 6 runs (115 atoms): 854 to 1,051 s each on 4 vCPUs (Intel Xeon).", "r²SCAN relaxation of the glass in our DFT code, 6 runs (115 atoms): 236 to 653 s each on 16 vCPUs (AMD EPYC, Intel Xeon).", "levels of the glass in our DFT code, once with HSE06 and twice with dielectric-dependent PBE0, 6 runs (115 atoms): 371 to 862 s each on 16 vCPUs (AMD EPYC, Intel Xeon).", "melt and quench of the insulator on the channel with PET-MAD, 10 runs (291 atoms): 964 to 4,633 s each on 16 vCPUs (AMD EPYC, Intel Xeon).", "r²SCAN relaxation of the stack in our DFT code, 10 runs (381 atoms): 353 to 936 s each on 16 vCPUs (AMD EPYC, Intel Xeon)."]}